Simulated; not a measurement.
{"formula": "Ca2AlMoO6", "space_group": "P2_1/c", "property": "orbital make-up of the electronic states", "method": {"name": "r²SCAN+U (U = 2.7 eV on Mo), with Löwdin's projections of the states", "program": "our DFT code", "known_error": "In our tests on eleven compounds of Cr to Ni, VASP's U, which acts on other orbitals than our DFT code's, gave the d states 1 to 9 points more of the valence edge, in one made the lowest empty state another band's, and moved the d states' centre up by up to 0.4 eV and the anion's p down by up to 0.6 in the five where those were compared, while another choice of orbitals often changes a share by 10 to 60% of itself."}, "notes": ["Our DFT code projects the states on free atoms' orbitals, made orthogonal by Löwdin's method, and our own script averages over energy, so counts and shares are approximate.", "A shell's centre is the mean energy of the middle 80% of its filled states, over all its element's atoms, and its marks are the means around their 10% and 90% points. Its count includes its share of the bonds, so a formally empty shell has one too.", "What a shell has below the lowest energy that is counted, as in the 2s bands of N, O and F, is left out, so its count can be short.", "Energies are from the valence-band top, and states are counted down to −12 eV. A shell may have gaps between its marks, so its centre is a mean and needn't be a level. Weight in a distant band can pull a mark far out, and the centre too.", "The U lowers the filled states of the shell that it acts on and raises the empty ones, so these figures depend on its size.", "The shares of the highest filled and the lowest empty state are means over any states that are degenerate with them. Those within 0.3 eV can differ, since a flatter band nearby can outweigh that state.", "The rest of the states lies in shells that aren't named, such as most elements' outer s, or in no orbital, as between the atoms. Most metals' empty p shells aren't projected on, so their neighbours' counts and shares take in part of that weight.", "The empty d shell of Ca is projected on for the shares, and not for the counts.", "The d shell of Ca is wide enough to take in part of the neighbours' states, so its weight in the filled states can be too high.", "The remaining notes are on the crystal's structure and ground state.", "The gap in r²SCAN+U may be too narrow, but a U on Mo or W can also open a gap in a crystal that is really a metal.", "r²SCAN+U can choose the wrong magnetic order, or give one to a crystal that really has none.", "A U can give moments to a compound with one d electron that really has none, as it does the metal SrVO₃, and VO₂, whose ions really pair."], "caution": "The crystal's structure or ground state is in some doubt; see the notes after the results.", "values": {"filled_shells": {"Al 3p": {"electrons_per_atom": 0.7, "centre_eV": -5.56, "lower_mark_eV": -6.8, "upper_mark_eV": -3.4}, "Mo 4d": {"electrons_per_atom": 3.6, "centre_eV": -5.13, "lower_mark_eV": -6.9, "upper_mark_eV": -0.9}, "O 2p": {"electrons_per_atom": 5.1, "centre_eV": -3.83, "lower_mark_eV": -6.3, "upper_mark_eV": -2.1}}, "shares_within_0.3_eV_of_the_valence_band_top_percent": {"Mo 4d": 47, "O 2p": 46, "Ca 3d": 3, "Al 3p": 1, "the rest": 4}, "shares_within_0.3_eV_of_the_conduction_band_bottom_percent": {"Mo 4d": 65, "O 2p": 26, "Ca 3d": 3, "Al 3p": 1, "the rest": 4}, "shares_of_the_highest_filled_state_percent": {"O 2p": 49, "Mo 4d": 45, "Ca 3d": 2, "the rest": 3}, "shares_of_the_lowest_empty_state_percent": {"Mo 4d": 65, "O 2p": 26, "Ca 3d": 3, "the rest": 6}, "other_spins_edge_below_the_valence_band_top_eV": 1.71, "other_spins_edge_above_the_conduction_band_bottom_eV": 0.58, "top_and_bottom_have_opposite_spins": false}, "structure": {"cell": {"a": 5.328, "b": 5.372, "c": 9.264, "beta": 124.63}, "sites": [["Ca", "4e", 0.2402, 0.0378, 0.7467], ["Al", "2a", 0, 0, 0], ["Mo", "2d", 0.5, 0, 0.5], ["O", "4e", 0.1635, 0.2191, 0.4603], ["O", "4e", 0.2566, 0.7148, 0.4651], ["O", "4e", 0.3144, 0.0164, 0.2427]], "relaxed_in": "r²SCAN+U (U = 2.7 eV on Mo)", "starting_structure": "a calculated one from the Alexandria database"}, "ground_state": {"method": "r²SCAN+U", "program": "our DFT code", "energy_above_hull_meV_per_atom": 8, "magnetic_order": "ferromagnetic"}, "notes_on_the_results": {"notes": ["The remaining notes are on the crystal's structure and ground state.", "The electrons with a U may settle in several states, and this is the lowest that a search found in this cell."]}, "run_times": {"this_property": ["Our DFT code, r²SCAN+U single point with density of states, 2 runs (20 atoms, 100 k-points, 968-point k-mesh for the density of states, spin-polarised): 70 to 78 s each on 16 vCPUs (AMD EPYC).", "Of these, the runs added for the analysis of the shells (methods run: r²SCAN+U) used 21 vCPU-minutes.", "Of these, the runs added for the analysis of the band edges (methods run: r²SCAN+U) used 19 vCPU-minutes.", "A calculation may also rest on runs that weren't added for it."]}}